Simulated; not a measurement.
{"formula": "C5H8LiNO4", "space_group": "P1", "property": "spin–orbit splittings at the band edges", "method": {"name": "r²SCAN with spin–orbit coupling", "program": "dft", "known_error": "In our tests on 11 semiconductors with no atom heavier than tellurium, r²SCAN's split-off energies were typically 5% under the measured ones (in Carrier and Wei, arXiv:cond-mat/0403409), while its gaps are usually too narrow, and its spin splittings have had only one test against measurement (Sakano et al., arXiv:1205.3005)."}, "notes": ["The bands, and so the gap, were made self-consistent with spin–orbit coupling, with no atom moved.", "Coordinates of k are in the reciprocal axes of the conventional cell.", "The remaining notes are on the crystal's structure and ground state.", "The gap in r²SCAN+rVV10 is typically 20 to 30% too narrow, by our tests."], "structure": {"cell": {"a": 5.277, "b": 7.796, "c": 7.805, "alpha": 90.2, "beta": 106.76, "gamma": 95.83}, "sites": [["Li", "1a", 0.0015, 0.0018, -0.0043], ["Li", "1a", 0.2017, 0.5228, 0.4425], ["C", "1a", 0.1138, 0.8773, 0.3643], ["C", "1a", 0.181, 0.3556, 0.0857], ["C", "1a", 0.3327, 0.6692, 0.9114], ["C", "1a", 0.4161, 0.8572, 0.8875], ["C", "1a", 0.4639, 0.394, 0.0715], ["C", "1a", 0.5355, 0.587, 0.0595], ["C", "1a", 0.6825, 0.187, 0.5189], ["C", "1a", 0.7002, 0.3813, 0.5472], ["C", "1a", 0.8687, 0.9321, 0.4096], ["C", "1a", 0.9149, 0.1232, 0.4674], ["O", "1a", 0.0219, 0.2504, 0.971], ["O", "1a", 0.1254, 0.4325, 0.2078], ["O", "1a", 0.1667, 0.9427, 0.2313], ["O", "1a", 0.2351, 0.9592, 0.8536], ["O", "1a", 0.2493, 0.7747, 0.4682], ["O", "1a", 0.515, 0.44, 0.5948], ["O", "1a", 0.6535, 0.9041, 0.8979], ["O", "1a", 0.8899, 0.4762, 0.5181], ["N", "1a", 0.5006, 0.2954, 0.9189], ["N", "1a", 0.8088, 0.8225, 0.5521], ["H", "1a", 0.097, 0.1458, 0.5792], ["H", "1a", 0.1384, 0.6584, 0.9365], ["H", "1a", 0.3057, 0.6045, 0.7816], ["H", "1a", 0.3886, 0.1749, 0.8965], ["H", "1a", 0.4538, 0.3588, 0.7994], ["H", "1a", 0.495, 0.1498, 0.4143], ["H", "1a", 0.545, 0.646, 0.1887], ["H", "1a", 0.6015, 0.3501, 0.1925], ["H", "1a", 0.657, 0.1276, 0.6408], ["H", "1a", 0.6105, 0.8208, 0.5472], ["H", "1a", 0.7019, 0.2755, 0.9452], ["H", "1a", 0.734, 0.6094, 0.0418], ["H", "1a", 0.6957, 0.9113, 0.2912], ["H", "1a", 0.8421, 0.694, 0.5361], ["H", "1a", 0.9329, 0.8665, 0.676], ["H", "1a", 0.9511, 0.1958, 0.3558]], "relaxed_in": "r²SCAN+rVV10", "starting_structure": "a measured one from the Crystallography Open Database"}, "values": {"r²SCAN_gap_without_the_coupling_eV": 5.5, "r²SCAN_gap_with_the_coupling_eV": 5.5, "valence_top_at": "Γ", "conduction_bottom_at": "zone-boundary point k = (−0.5, 0.5, 0.5)", "valence_spin_splitting_meV": 0, "valence_spin_splitting_coefficient_α_eV_Å": "under 0.05", "conduction_spin_splitting_meV": 0, "conduction_spin_splitting_coefficient_α_eV_Å": "under 0.05"}, "ground_state": {"method": "r²SCAN+rVV10", "program": "dft", "energy_above_hull_meV_per_atom": 85, "magnetic_order": "none"}, "notes_on_the_results": {"notes": ["Without the coupling, neither edge is a threefold level that lies clear of the other bands, so no split-off energy is given.", "Spins at the valence edge: the band's two branches lie within 1 meV of each other. Near Γ they have no splitting that is linear in k, or one with a coefficient under 0.05 eV Å. The fit gives about 0.010, which is too small to be resolved here.", "Spins at the conduction edge: the band's two branches lie within 1 meV of each other. Near the zone-boundary point k = (−0.5, 0.5, 0.5) they have no splitting that is linear in k, or one with a coefficient under 0.05 eV Å."]}, "run_times": {"this_property": ["r²SCAN single point, 2 runs (38 atoms): 9 s (32 k-points) and 24 s (144 k-points) on 16 vCPUs (AMD EPYC).", "r²SCAN single point with band energies, 3 runs (38 atoms, 32 k-points): from 9 s (bands at 15 k-points) to 24 s (bands at 129 k-points) on 16 vCPUs (AMD EPYC), summing to 56 s.", "r²SCAN+SOC single point with band energies (38 atoms, 32 k-points, with a search for the band edges over many further k-points): 72 s on 16 vCPUs (AMD EPYC).", "Together these used 43 vCPU-minutes."]}}